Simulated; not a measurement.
{"formula": "C16H12N2O5", "space_group": "P-1", "property": "effective masses", "method": {"name": "r²SCAN+rVV10 without spin–orbit coupling or phonons, as the bare bands' conductivity masses, averaged over each edge's carriers at 300 K", "program": "The DFT code and BoltzTraP2 26.3.1"}, "notes": ["A carrier's mass is the harmonic mean over directions.", "The distance to the next band is the least at one k-point, among the states within 0.1 eV of the edge.", "A density-of-states mass gives the effective density of states at 300 K, and can lie under the conductivity mass where a band isn't parabolic.", "Values are capped at 50 mₑ. A heavier mass is only rough, and the interpolation's noise can make it far too light.", "Coordinates of k are in the reciprocal axes of the conventional cell."], "caution": "The crystal's structure or ground state is in some doubt; see the notes after the results.", "values": {"electron_mass_mₑ": 9.8, "electron_masses_by_direction_mₑ": {"at 14° from a": 3.6, "at 7° from b": 40, "normal to the ab plane": "over 50"}, "electron_density_of_states_mass_mₑ": 11, "effective_density_of_conduction_states_at_300_K_per_cm3": 9.3e+20, "conduction_bottom_at": "Γ", "distance_to_the_next_conduction_band_eV": 0.01, "hole_mass_mₑ": 23, "hole_masses_by_direction_mₑ": {"at 10° from the normal to the ac plane": 9.3, "at 7° from a": "over 50", "at 5° from the normal to the ab plane": "over 50"}, "hole_density_of_states_mass_mₑ": 12, "effective_density_of_valence_states_at_300_K_per_cm3": 1e+21, "valence_top_at": "zone-boundary point k = (0, 0.5, 0)", "distance_to_the_next_valence_band_eV": 0.39}, "structure": {"cell": {"a": 6.97, "b": 7.568, "c": 13.054, "alpha": 96.34, "beta": 102.7, "gamma": 96.17}, "sites": [["C", "2i", 0.0194, 0.1225, 0.333], ["C", "2i", 0.0394, 0.7689, 0.0134], ["C", "2i", 0.0731, 0.9671, 0.3734], ["C", "2i", 0.0723, 0.672, 0.9239], ["C", "2i", 0.0792, 0.1563, 0.6157], ["C", "2i", 0.0897, 0.4236, 0.1496], ["C", "2i", 0.1487, 0.2273, 0.9671], ["C", "2i", 0.1776, 0.848, 0.6947], ["C", "2i", 0.2424, 0.3981, 0.5687], ["C", "2i", 0.2777, 0.1279, 0.641], ["C", "2i", 0.2813, 0.4225, 0.1332], ["C", "2i", 0.3088, 0.3248, 0.0413], ["C", "2i", 0.329, 0.9736, 0.6806], ["C", "2i", 0.4006, 0.277, 0.6075], ["C", "2i", 0.4193, 0.6244, 0.3103], ["C", "2i", 0.4582, 0.5217, 0.2132], ["H", "2i", 0.0659, 0.6382, 0.4616], ["H", "2i", 0.0629, 0.4991, 0.2194], ["H", "2i", 0.136, 0.2218, 0.3233], ["H", "2i", 0.1675, 0.152, 0.8952], ["H", "2i", 0.2203, 0.6705, 0.9116], ["H", "2i", 0.2276, 0.9491, 0.3993], ["H", "2i", 0.2145, 0.7255, 0.7252], ["H", "2i", 0.318, 0.7219, 0.2871], ["H", "2i", 0.3397, 0.5295, 0.3496], ["H", "2i", 0.4567, 0.3259, 0.028], ["H", "2i", 0.4616, 0.6945, 0.5066], ["H", "2i", 0.4825, 0.9492, 0.6998], ["O", "2i", 0.1822, 0.9794, 0.1593], ["O", "2i", 0.274, 0.5372, 0.53], ["O", "2i", 0.3776, 0.8349, 0.0839], ["O", "2i", 0.3738, 0.4852, 0.7985], ["O", "2i", 0.4643, 0.2066, 0.5168], ["N", "2i", 0.0641, 0.3195, 0.5748], ["N", "2i", 0.2121, 0.8686, 0.0909]], "relaxed_in": "r²SCAN+rVV10", "starting_structure": "a measured one from the Crystallography Open Database"}, "ground_state": {"method": "r²SCAN+rVV10", "program": "dft", "energy_above_hull_meV_per_atom": 318, "magnetic_order": "none"}, "notes_on_the_results": {"notes": ["The conduction band comes within 0.02 eV of its bottom at a point near k = (0.11, −0.47, 0.22) too.", "Electrons, whose edge lies at Γ: 3.60 mₑ at 14° from a, 40.4 at 7° from b and 440 normal to the ab plane, with a harmonic mean of 9.84. Their band comes within 0.02 eV of that edge at a point near k = (0.11, −0.47, 0.22), where the gap counts as direct. Their density-of-states mass, with all bands and valleys, is 11.2 mₑ. At the edge's own wavevector, the next band lies 0.07 eV higher. Among the states within 0.1 eV of the edge, that vertical distance falls to about 0.01 eV.", "The valence band comes within 0.02 eV of its top at a point near k = (0.11, −0.47, 0.22) too.", "Holes, whose edge lies at the zone-boundary point k = (0, 0.5, 0): 9.28 mₑ at 10° from the normal to the ac plane, 64 at 7° from a and 200 at 5° from the normal to the ab plane, with a harmonic mean of 23.4. Their band comes within 0.02 eV of that edge at a point near k = (0.11, −0.47, 0.22), where the gap counts as direct. Their density-of-states mass, with all bands and valleys, is 12.0 mₑ. At the edge's own wavevector, the next band lies 0.42 eV lower. Among the states within 0.1 eV of the edge, that vertical distance falls to about 0.39 eV.", "The remaining notes are on the crystal's structure and ground state.", "In our tests on crystals of molecules, so narrow a gap in r²SCAN+rVV10 was typically 25 to 40% narrower than HSE06's, which may itself be too narrow."], "on_the_method": {"known_error": "We have no test on crystals of molecules or on bands as narrow as its electrons' and holes', whose masses depend strongly on the functional, and whose real carriers often hop as small polarons."}}, "run_times": {"this_property": ["r²SCAN+rVV10 single point with band energies, 6 runs (70 atoms, 18 k-points): from 8 s (bands at 2 k-points) to 2.3 min (bands at 302 k-points) on 16 vCPUs, summing to 8.3 min.", "BoltzTraP2, band interpolation and Boltzmann transport (70 atoms, 4 bands, 428 irreducible k-points): 4 s on 4 vCPUs (AMD EPYC).", "Together these used 2.2 vCPU-hours."]}}